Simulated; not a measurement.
{"formula": "CuZn2SeO6", "space_group": "C2/c", "property": "magnetic ordering temperature, exchange couplings and magnons", "method": {"name": "r²SCAN+U (U = 3 eV on Cu) fit to collinear orders' energies, with a classical Monte Carlo", "program": "The DFT code and UppASD 6.0.2", "known_error": "Our tests had too few crystals with such spins to give its error."}, "notes": ["The couplings are from the energies of collinear orders, with the relaxed crystal held. 14 runs were made, in cells of up to 40 atoms. The k-meshes have 24 to 48 points.", "The Curie–Weiss temperature is much rougher than an ordering temperature, and can have the wrong sign where couplings compete.", "With the same couplings, quantum spins S would have mean-field and Curie–Weiss temperatures (S + 1)/S times as large as these classical ones.", "With a U the couplings and magnons may still be too strong. Classical spins order too low, which can hide that in the temperature.", "The remaining notes are on the crystal's structure and ground state.", "In our tests on ten oxides and oxychlorides of divalent Cu, the gap in r²SCAN with a U missed measured ones by 0.4 eV on average, and was from 1.0 too narrow to 0.4 too wide.", "r²SCAN+U can choose the wrong magnetic order, or give one to a crystal that really has none."], "caution": "Some of these results are doubtful; see the notes after them.", "values": {"neel_temperature_K": null}, "structure": {"cell": {"a": 9.333, "b": 8.597, "c": 5.308, "beta": 93.76}, "sites": [["Cu", "4e", 0, 0.0823, 0.25], ["Zn", "8f", 0.1782, 0.3983, 0.2871], ["Se", "4e", 0, 0.7434, 0.25], ["O", "8f", 0.0941, 0.2448, 0.0583], ["O", "8f", 0.1142, 0.0982, 0.6444], ["O", "8f", 0.1233, 0.3969, 0.6426]], "relaxed_in": "r²SCAN+U (U = 3 eV on Cu)", "starting_structure": "a calculated one from the Alexandria database"}, "ground_state": {"method": "r²SCAN+U", "program": "dft", "energy_above_hull_meV_per_atom": 63, "magnetic_order": "antiferromagnetic"}, "notes_on_the_results": {"notes": ["The fit is too poor for any of the figures below to be given as a value. Such a misfit comes from couplings of more than two spins, from orbitals that are filled differently in different orders, or from longer couplings than could be fitted.", "They are fitted to E = −Σ J e·e over pairs of unit vectors, so a positive J favours parallel spins. There are 5 couplings, out to 6.3 Å, which take in those of longer bonds. Of the couplings, 4 are too small to tell from none, and taken as none. The fit misses the energies by 0.10 meV per spin, where those energies span 1.0 meV per spin. The spins are Cu 1.0 μB, by the orders' net moments.", "The chief couplings in meV, each with the first atom's number of such neighbours and how their spins lie: Cu–Cu −0.42 (2 at 3.01 Å, opposed).", "All of one atom's couplings add up to: Cu +0.85 meV. In such a sum each counts as positive where it favours this order. In the model, parallel spins lie 0.85 meV per spin above this order, with the structure held.", "In the model this order is stable against every small turn, so no spiral, canting or other order lies lower.", "In a classical Monte Carlo (UppASD) it orders at 0.09 K, against 3.3 K in mean field. Its couplings of over a twentieth of the strongest join the spins only into chains. The Monte Carlo's figure then rests on what little holds the order together, and on the shape of the sample that was simulated, so it isn't given as a value. Whether and where the real crystal orders would also depend on quantum fluctuations and on the anisotropy, which is left out. The Curie–Weiss temperature is −3.3 K for these classical spins.", "Magnons, by UppASD's linear spin-wave theory without anisotropy: their band is 1.7 meV wide, and long waves travel at 0.68 km/s in the fastest direction. The long waves' speed in the slowest direction couldn't be settled."]}, "run_times": {"this_property": ["r²SCAN+U single point, 12 runs (40 atoms, 24 k-points, spin-polarised): 14 to 21 s each on 16 vCPUs (AMD EPYC), summing to 3.4 min.", "r²SCAN+U single point, 2 runs (20 atoms, 48 k-points, spin-polarised): 23 to 36 s each on 4 vCPUs (AMD EPYC).", "UppASD, classical Heisenberg Monte Carlo temperature scan with the model's ground state and spin waves (4 spins and 4 couplings per cell, supercells of some thousands of spins): 20 s on 16 vCPUs (Intel Xeon).", "Together these used 63 vCPU-minutes."]}}